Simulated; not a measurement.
{"formula": "Sr3EuN2I2", "space_group": "P3m1", "property": "Mössbauer parameters", "of": {"nucleus": "151Eu"}, "method": {"name": "r²SCAN+rVV10", "program": "dft", "known_error": "In our tests its isomer shifts missed 26 measured ones by 1.3 mm/s on average, of a range of 14."}, "notes": ["The parameters are for atoms at rest. Velocities are for the γ ray of 21.54 keV. The coupling is eQVzz, for the ground level's tabulated quadrupole moment Q of +903 mb (Stone, IAEA, INDC(NDS)-0833, 2021).", "The isomer shift is against EuF₃, from the density at the nucleus by a straight line that is fitted to the measured shifts of 26 sites. It spreads the shifts of Eu(II) about half as widely again as they are measured. For Eu(III) it has held only in oxides and a fluoride. Beside Cl and Br, r²SCAN left that ion partly divalent, and its shift 4 mm/s too low. We haven't compared this nucleus's calculated couplings with measured ones.", "Spin–orbit coupling is left out, which can move the gradients at and beside Eu and I. In our tests it moved some heavy elements' by next to nothing, and Bi's in Bi₂Se₃ by over half.", "The gradients are those of the magnetic state, whose order, uneven filling of the orbitals or slight distortion can give a site a gradient or an asymmetry that the structure's symmetry forbids.", "The remaining notes are on the crystal's structure and ground state.", "r²SCAN can make the volume of a compound of divalent Eu 5% too small.", "r²SCAN puts europium's filled 4f states too high, so the real gap may be much wider than r²SCAN's.", "The ground state's two gaps alone don't show whether spin–orbit coupling has inverted the bands.", "With spin–orbit coupling a gap in r²SCAN+rVV10 is usually too narrow, unless the bands are inverted, so it needn't be nearer the real one than the gap without.", "r²SCAN+rVV10 can choose the wrong magnetic order, or give one to a crystal that really has none."], "caution": "The crystal's structure or ground state is in some doubt; see the notes after the results.", "structure": {"cell": {"a": 3.959, "c": 15.343}, "sites": [["Sr", "1a", 0, 0, 0], ["Sr", "1a", 0, 0, 0.3322], ["Sr", "1b", "1/3", "2/3", 0.504], ["Eu", "1b", "1/3", "2/3", 0.8307], ["N", "1c", "2/3", "1/3", 0.4171], ["N", "1c", "2/3", "1/3", 0.9115], ["I", "1a", 0, 0, 0.6697], ["I", "1b", "1/3", "2/3", 0.1645]], "relaxed_in": "r²SCAN+rVV10", "starting_structure": "a calculated one from the Open Quantum Materials Database"}, "values": {"sites": {"Eu": {"isomer_shift_mm_per_s": -9.1, "quadrupole_coupling_mm_per_s": 10.9, "Vzz_1e21_V_per_m2": 8.67, "asymmetry": 0, "Vzz_axis": "along c"}}}, "ground_state": {"method": "r²SCAN+rVV10", "program": "dft", "energy_above_hull_meV_per_atom": 12, "magnetic_order": "ferromagnetic", "kind_of_order_is_decided_in_this_method": false}, "notes_on_the_results": {"notes": ["No hyperfine field is given, since in our tests at Eu and Gd its contact part was 3 to 8 times the whole measured field.", "The remaining notes are on the crystal's structure and ground state.", "The magnetic order is undecided, since the lowest states are too close to rank with confidence."]}, "run_times": {"this_property": ["r²SCAN+rVV10 single point with electric field gradients (8 atoms, 288 k-points, spin-polarised): 39 s on 16 vCPUs (Intel Xeon)."]}}